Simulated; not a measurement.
{"formula": "ZrTiNb2", "space_group": "P4mm", "property": "orbital make-up of the electronic states", "method": {"name": "r²SCAN, with Löwdin's projections of the states", "program": "our DFT code", "known_error": "In our tests on 61 crystals, our DFT code and VASP agreed within 0.05 eV on a centre and 1 point on a share nine times in ten, but another choice of orbitals often changes a share by 10 to 60% of itself, and typically moves a centre by 0.1 eV, or by 0.3 for an early metal's d and 0.7 for a metal's p."}, "notes": ["Our DFT code projects the states on free atoms' orbitals, made orthogonal by Löwdin's method, and our own script averages over energy, so counts and shares are approximate.", "A shell's centre is the mean energy of the middle 80% of its filled states, over all its element's atoms, and its marks are the means around their 10% and 90% points. Its count includes its share of the bonds, so a formally empty shell has one too.", "Energies are from the Fermi level, and states are counted down to −17 eV. A shell may have gaps between its marks, so its centre is a mean and needn't be a level. Weight in a distant band can pull a mark far out, and the centre too.", "Densities of states are of both spins, and are converged to about 5%, except beside narrow peaks and in dips. Those at the Fermi level are averaged over about 0.1 eV, so beside a steep edge they take in its tail.", "The rest of the states lies in shells that aren't named, such as most elements' outer s, or in no orbital, as between the atoms. Most metals' empty p shells aren't projected on, so their neighbours' counts and shares take in part of that weight."], "caution": "The crystal's structure or ground state is in some doubt; see the notes after the results.", "structure": {"cell": {"a": 3.357, "c": 6.828}, "sites": [["Zr", "1a", 0, 0, 0], ["Ti", "1b", 0.5, 0.5, 0.2805], ["Nb", "1a", 0, 0, 0.5073], ["Nb", "1b", 0.5, 0.5, 0.7282]], "relaxed_in": "r²SCAN", "starting_structure": "a calculated one from the Alexandria database"}, "values": {"filled_shells": {"Zr 4d": {"electrons_per_atom": 3.1, "centre_eV": -1.42, "lower_mark_eV": -2.9, "upper_mark_eV": -0.3}, "Ti 3d": {"electrons_per_atom": 2.8, "centre_eV": -1.15, "lower_mark_eV": -2.6, "upper_mark_eV": -0.2}, "Nb 4d": {"electrons_per_atom": 4.4, "centre_eV": -1.65, "lower_mark_eV": -3.1, "upper_mark_eV": -0.4}}, "states_at_the_fermi_level_per_eV_per_atom": 1.33, "mean_states_per_eV_per_atom_in_ranges_from_the_fermi_level": {"−1.5 to 0 eV": 1.49, "−0.3 to 0 eV": 1.3, "0 to 0.3 eV": 1.26, "0 to 1.5 eV": 0.94}, "shares_at_the_fermi_level_percent": {"Nb 4d": 40, "Ti 3d": 24, "Zr 4d": 20, "the rest": 15}, "states_at_the_fermi_level_per_eV_per_atom_of_its_element": {"Zr 4d": 1.08, "Ti 3d": 1.29, "Nb 4d": 1.07}}, "ground_state": {"method": "r²SCAN", "program": "our DFT code", "energy_above_hull_meV_per_atom": 50, "magnetic_order": "antiferromagnetic"}, "notes_on_the_results": {"notes": ["Within 1.5 eV of the Fermi level the density of states, per eV and atom and averaged over about 0.1 eV, is highest (1.95) at −1.20 eV. It stays above half of that from −1.53 to +0.78 eV, which reaches beyond those 1.5 eV. Within 1.5 eV of the Fermi level it is lowest (0.44) at +1.25 eV.", "The remaining notes are on the crystal's structure and ground state.", "Only some starts reach its moments, and DFT often gives such a metal moments that the real one lacks, so this one's may not be real."]}, "run_times": {"this_property": ["Our DFT code, r²SCAN single point with density of states (8 atoms, 320 k-points, 1,960-point k-mesh for the density of states, spin-polarised): 40 s on 16 vCPUs (AMD EPYC)."]}}